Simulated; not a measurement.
{"formula": "Bi2O2Se", "space_group": "C2/c", "property": "point defect", "of": {"defect": "F on O's site"}, "method": {"name": "r²SCAN+rVV10 supercell at one k-point, searched from several starting structures in PBEsol, corrected for its size, and set against HSE06's band edges", "program": "VASP 6.6.1, with our DFT code for the band edges and the permittivity, and pydefect 0.10.1 for the correction"}, "notes": ["Charges from +1 to −1 were calculated, in a supercell of 50 atoms whose images lie 9.7 Å apart. There, at one mean-value k-point, away from Γ, VASP relaxed ten defect structures with PBEsol, and then, with r²SCAN+rVV10, the best at each charge that the defect held. A relaxation stops, often at its first step in the second functional, once it is predicted to gain under 4 meV more in the first or 8 meV in the second, and that gain is counted. One that runs out of steps may have up to 50 meV left. The size correction (after Kumagai and Oba) uses a static permittivity of 26 to 99 by axis.", "Only the nearest neighbours are listed, so longer bonds may be left out.", "The remaining notes are on the crystal's structure and ground state.", "Without spin–orbit coupling, the gap in r²SCAN+rVV10 of a compound of Pb, Bi or Po can be far wider than the real one, as it is in PbTe and Bi₂Te₃.", "With spin–orbit coupling a gap in r²SCAN+rVV10 is usually too narrow, so it needn't be nearer the real one than the gap without."], "caution": "Some of these results are doubtful; see the notes after them.", "values": {"host_band_gap_eV": 1.61, "stable_charges": [1, 0], "transition_levels": [{"charges": "+1/0", "above_valence_band_eV": 1.61, "below_conduction_band_eV": 0.0, "kind": "shallow donor"}], "formation_energy_with_fermi_level_at_valence_band_top_eV": {"+1": -1.0, "0": 0.61}, "formation_energy_with_fermi_level_in_mid_gap_eV": -0.19, "growth_for_these_energies": {"favours_the_defect": "most", "chemical_potentials_from_elements_at_0_K_eV": {"F": -3.79, "O": -2.24}, "in_equilibrium_with": ["the phases into which the crystal would decompose, in its place", "elemental Bi", "solid Bi₂O₃ from the Materials Project", "solid BiOF from the Materials Project"]}}, "structure": {"cell": {"a": 9.985, "b": 6.789, "c": 6.963, "beta": 123.51}, "sites": [["Bi", "8f", 0.1355, 0.1845, 0.1679], ["O", "8f", 0.1146, 0.0965, 0.4808], ["Se", "4e", 0, 0.576, 0.25]], "relaxed_in": "r²SCAN+rVV10", "starting_structure": "a calculated one from the Alexandria database"}, "ground_state": {"method": "r²SCAN+rVV10", "program": "our DFT code", "energy_above_hull_meV_per_atom": 127, "magnetic_order": "none"}, "repeats": [{"of": "the study of a defect", "report": ["With r²SCAN+rVV10, our DFT code recomputed the charge states that are stable or nearly so, on VASP's structures, with its own PAW files and elemental energies. The conditions of growth, the permittivity and HSE06's shift of the band edges weren't recomputed. Our DFT code's orbitals weren't examined, so VASP's runs decide which states count, and which of them move with a band edge. VASP's values are in brackets. Counting from the valence-band top, it has (+1/0) shallow, under 0.01 eV from the conduction-band bottom by a hydrogen-like model (shallow, under 0.01 eV from the conduction-band bottom by a hydrogen-like model). The defect's formation energy in mid-gap is −0.12 eV (−0.19 eV). A shallow level comes from our DFT code's own mass, but the search for a deeper state wasn't repeated.", "VASP finds no acceptor level, and the states that our DFT code repeated give none. A shallow level is a hydrogen-like estimate from our DFT code's own mass, and the search for a deeper state wasn't repeated."], "run_times": {"this_calculation": ["Our DFT code, r²SCAN+rVV10 single point, 2 runs (50 atoms, 1 k-point): 53 s (charged cell) and 63 s on 4 vCPUs (Intel Xeon).", "pydefect, finite-size charge corrections: 2 s on 4 vCPUs (AMD EPYC).", "Our DFT code, r²SCAN+rVV10 single point with band energies, 2 runs (10 atoms, 100 k-points): 14 s (bands at 4 k-points) and 17 s (bands at 26 k-points) on 4 vCPUs (Intel Xeon).", "Together these used 9.9 vCPU-minutes."]}}], "notes_on_the_results": {"notes": ["Aligned by the mean electrostatic potential, HSE06's valence-band top lies 0.26 eV below r²SCAN+rVV10's, and its conduction-band bottom 0.09 eV above r²SCAN+rVV10's, whose gap is 1.26 eV with the supercell's settings. These values leave out spin–orbit coupling, which narrows the ground state's gap by 0.18 eV. Unless it is said below, a deep level stays put while those edges move, so its depth changes by that edge's shift.", "The level (+1/0) is shallow: no deeper state of its electron was found by a search that began in PBEsol, and a hydrogen-like model with a calculated band mass of 0.31 free-electron masses binds it by under 0.01 eV.", "At a charge of +1, it has 4 Bi at 2.38 to 2.78 Å and 2 O at 2.72 to 2.79 Å, where O had 4 Bi at 2.19 to 2.77 Å and 2 O at 2.73 to 2.77 Å.", "These energies put the crystal 56 meV per atom above its competing phases of other formulas, so it is taken as level with them, which narrows the chemical potentials' range or fixes them.", "At a charge of −1 the extra electrons spread widely from each of the search's usual starting structures that settled in PBEsol, whose conduction band lies too low. So four distorted starting structures were relaxed again at a k-point where that band lies 0.50 eV higher. None gave a settled structure with those electrons localised in the gap. A DX centre isn't ruled out.", "F₂ and O₂ are taken as no richer than at 1000 K and 1 bar, and all else is at 0 K. With the Fermi level less than 1.00 eV above the valence-band top its energy is below zero, so it would form until it had pushed the Fermi level back. No growth is in equilibrium with so unstable a crystal. Its own atoms' chemical potentials are on average 0.06 eV higher than those that are used, and one element's may be many times that, which would shift the formation energies, but not the levels.", "The remaining notes are on the crystal's structure and ground state.", "The crystal lies 127 meV per atom above another structure of this formula, one from the Materials Project in space group I4/mmm."], "on_the_method": {"known_error": "Twenty donors' levels were 0.15 eV from measured ones on average, but the seven deeper than 0.1 eV were 0.4 off and the worst 1.4; formation energies were 0.5 eV off for Schottky and Frenkel pairs, nearly all in halides, and a like calculation of neutral oxygen vacancies was 0.8 eV off."}}, "run_times": {"this_property": ["Our DFT code, r²SCAN single point, 2 runs (10 atoms): 6 s (48 k-points) and 16 s (6×6×6 k-mesh) on 4 vCPUs (AMD EPYC).", "Our DFT code, r²SCAN single point with band energies, 3 runs (10 atoms, 48 k-points): from 7 s (bands at 48 k-points) to 12 s (bands at 98 k-points) on 4 vCPUs (AMD EPYC), summing to 26 s.", "Our DFT code, HSE06 single point with band energies (10 atoms, 80 k-points, bands at 8 k-points): 2.4 min on 16 vCPUs (AMD EPYC).", "Our DFT code, r²SCAN single point with band energies (10 atoms, 100 k-points, bands at 4 k-points): 19 s on 4 vCPUs (AMD EPYC).", "Our DFT code, r²SCAN DFPT Γ-point phonons, permittivity and Born charges with their ground state (10 atoms, 80 k-points, further k-points of its own for the field's response): 72 s on 16 vCPUs (AMD EPYC).", "pydefect, finite-size charge corrections, 9 runs: 1 to 3 s each on 4 vCPUs (AMD EPYC), summing to 18 s.", "Its runs, timed or not, include those on the perfect crystal, and any on an element, but not those behind its hull of competing phases."]}}